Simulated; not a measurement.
{"formula": "Sr3BiO6", "space_group": "R-3", "property": "surface energy and work function", "of": {"face": "(1 1 -2 0)", "terminations": ["O, with Sr at 0.11 Å beneath it as cut", "O, with 2 Sr at 0.74 Å beneath it as cut"]}, "method": {"name": "r²SCAN on a slab", "program": "dft", "known_error": "In our r²SCAN tests on four faces of Fe and Ni, work functions were 0.25 to 1.0 eV too low, and Fe's mean surface energy matched measurement; other magnets' are untested."}, "notes": ["The slab was started in the crystal's magnetic order, and no other was tried at the face.", "The surface stress is rough: in our test on one face of a metal, it went from 0.8 to 1.9 N/m with the mesh and the thickness.", "The cut parts a slightly buckled plane of atoms, and a face that ends in the whole plane can have very different values.", "The cut breaks 13.0 Sr–O (2.46 to 2.62 Å) and 1.4 Bi–O (2.12 Å) bonds per nm², for the two new faces together.", "The slab's two sides differ, so its energy and stress are their means, and any pair of numbers is in the order of the terminations.", "The slab is bare and stoichiometric. A learned potential (PET-OMat) chose its cut and starting positions, from which r²SCAN relaxed it, with its middle held. A reconstruction may have been missed, and no other thickness was tried.", "The values leave out spin–orbit coupling.", "The remaining notes are on the crystal's structure and ground state.", "r²SCAN can give a metal moments that are too large, or that the real one lacks, and can choose the wrong order."], "caution": "The crystal's structure or ground state is in some doubt; see the notes after the results.", "structure": {"cell": {"a": 10.123, "c": 11.816}, "sites": [["Sr", "18f", 0.0376, 0.2681, 0.2083], ["Bi", "3a", 0, 0, 0], ["Bi", "3b", 0, 0, 0.5], ["O", "18f", 0.0258, 0.1767, 0.8915], ["O", "18f", 0.0284, 0.191, 0.4066]], "relaxed_in": "r²SCAN", "starting_structure": "a calculated one from the Alexandria database", "slab": {"atoms": 60, "thickness_A": 15.2, "surface_cell": {"a": 7.05, "b": 9.81, "gamma": 92.6}}}, "values": {"mean_surface_energy_J_per_m2": 0.74, "work_function_eV": [4.83, 3.97], "mean_tensile_surface_stress_averaged_over_directions_N_per_m": 0.2, "outer_atoms_move_out_from_slab_middle_A": [{"O": -0.04}, {"O": -0.17}]}, "ground_state": {"method": "r²SCAN", "program": "dft", "energy_above_hull_meV_per_atom": 91, "magnetic_order": "ferromagnetic"}, "notes_on_the_results": {"notes": ["Another cut of this face gives 0.66 J/m², as the mean of its two sides.", "The remaining notes are on the crystal's structure and ground state.", "The crystal's carriers and moments are those of holes in its anions' p bands. A functional without exact exchange spreads such holes too far, and so can a hybrid on the same symmetric structure. A real crystal would probably trap them, on single anions or in bonds between two, and not be a magnetic metal."]}, "run_times": {"this_property": ["The learned potential PET-OMat, first guess at the structure, which DFT may not use (20 atoms): 9 s on 4 vCPUs (Intel Xeon).", "The learned potential PET-OMat, screening and relaxations of candidate slabs, 4 runs: from 75 s (at most 96 atoms, 1 face) to 4.5 min (at most 96 atoms, 12 faces) on 16 vCPUs, summing to 11 min.", "r²SCAN relaxation in a fixed cell, 2 runs (80 atoms, 18 k-points, spin-polarised, cell with vacuum): 7.2 min (10 steps) and 21 min (12 steps) on 16 vCPUs (AMD EPYC).", "r²SCAN single point (80 atoms, 32 k-points, spin-polarised, cell with vacuum): 9.1 min on 32 vCPUs (AMD EPYC).", "r²SCAN single point, 2 runs (spin-polarised): 6 s (20 atoms, 672 k-points) and 13 s (80 atoms, 32 k-points, cell with vacuum) on one H100 GPU.", "r²SCAN single point (40 atoms, 320 k-points, spin-polarised): 2.6 min on 16 vCPUs (AMD EPYC).", "r²SCAN relaxation in a fixed cell, 3 runs (spin-polarised, cell with vacuum): from 8.5 min (80 atoms, 18 k-points, 6 steps) to 18 min (60 atoms, 24 k-points, 14 steps) on 16 vCPUs (AMD EPYC), summing to 36 min.", "r²SCAN single point (80 atoms, 32 k-points, spin-polarised, cell with vacuum): 24 s on one H100 GPU.", "r²SCAN single point, 3 runs (spin-polarised): from 1.9 min (20 atoms, 624 k-points) to 9.3 min (60 atoms, 48 k-points, cell with vacuum) on 16 vCPUs (AMD EPYC), summing to 20 min.", "Together these used 31 vCPU-hours and 42 s of an H100.", "These runs were for 5 cuts of its faces together."]}}